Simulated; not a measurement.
{"formula": "ZnAlAsS", "space_group": "R3m", "property": "self-trapping of a carrier as a small polaron", "of": {"carrier": "electron"}, "method": {"name": "r²SCAN supercell at one k-point, searched from several distortions in PBEsol, with the carrier's self-interaction avoided by taking its energy from an orbital of the distorted, neutral cell and its forces from a run with a twentieth of it, and corrected for the cell's size", "program": "VASP 6.6.1, with our DFT code for the permittivities, and pydefect 0.10.1 for the correction", "known_error": "In 34 cases in oxides and halides, of which only three were free holes, it agreed with measurement on whether a carrier traps itself."}, "notes": ["A starting distortion around a single atom was calculated for Zn and Al, and for no other element.", "The remaining notes are on the crystal's structure and ground state.", "The gap in r²SCAN is typically 20 to 30% too narrow, by our tests."], "values": {"trapping_energy_eV": 0.0}, "structure": {"cell": {"a": 3.932, "c": 19.068}, "sites": [["Zn", "3a", 0, 0, 0], ["Al", "3a", 0, 0, 0.4972], ["As", "3a", 0, 0, 0.8733], ["S", "3a", 0, 0, 0.3762]], "relaxed_in": "r²SCAN", "starting_structure": "a calculated one from the Alexandria database"}, "ground_state": {"method": "r²SCAN", "program": "our DFT code", "energy_above_hull_meV_per_atom": 3, "magnetic_order": "none"}, "notes_on_the_results": {"notes": ["The supercell has 48 atoms, and its images lie 10.4 Å apart. In that cell, at one mean-value k-point, away from Γ, VASP relaxed three starting distortions with PBEsol, in which none bound the electron, and then the likeliest of them with r²SCAN. In r²SCAN, at that k-point, the undistorted cell's lowest empty orbital is 49% on Zn, 42% on S and 7% on As, counting only what lies within spheres about the atoms, which would miss much of it if it is s-like.", "No self-trapped electron was found. Held on a single Zn (one with 1 As and 3 S neighbours), it costs 1.04 eV more than a free electron at the conduction-band bottom, and is on the verge of spreading out. So the trapping energy is given as 0. A large polaron, wider than the cell, isn't ruled out."]}, "run_times": {"this_property": ["Our DFT code, r²SCAN single point (4 atoms, 108 k-points): 5 s on 4 vCPUs (AMD EPYC).", "Our DFT code, r²SCAN DFPT Γ-point phonons, permittivity and Born charges with their ground state (4 atoms, 196 k-points, further k-points of its own for the field's response): 27 s on 4 vCPUs (AMD EPYC).", "pydefect, finite-size charge corrections: 3 s on 4 vCPUs (AMD EPYC)."]}}